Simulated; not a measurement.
{"formula": "VPd8Zn2", "space_group": "C2/m", "property": "altermagnetism and spin splitting", "method": {"name": "r²SCAN", "program": "dft", "known_error": "Its classing of a given order agreed with a second analysis for all 137 antiferromagnets in our tests, so it is as sure as the calculated order and structure."}, "notes": ["The remaining notes are on the crystal's structure and ground state.", "A non-collinear magnetic order, of which none was calculated, may be lower.", "r²SCAN can give a metal moments that are too large, or that the real one lacks, and can choose the wrong order."], "structure": {"cell": {"a": 13.717, "b": 3.98, "c": 6.128, "beta": 107.11}, "sites": [["V", "2a", 0, 0, 0], ["Pd", "4i", 0.0986, 0, 0.4571], ["Pd", "4i", 0.1791, 0, 0.9215], ["Pd", "4i", 0.3582, 0, 0.8072], ["Pd", "4i", 0.4572, 0, 0.2701], ["Zn", "4i", 0.2777, 0, 0.3538]], "relaxed_in": "r²SCAN", "starting_structure": "a calculated one from the Alexandria database"}, "values": {"is_altermagnet": false, "largest_spin_moment_within_a_sphere_μB": 1.7}, "ground_state": {"method": "r²SCAN", "program": "dft", "energy_above_hull_meV_per_atom": 42, "magnetic_order": "antiferromagnetic"}, "notes_on_the_results": {"notes": ["In the calculated order, spins are opposed in all of the V–V pairs at 3.98 Å. The real crystal's pattern can be another.", "It isn't an altermagnet, since a translation takes one spin's atoms to the other's, which makes the two spins' bands the same at every k-point. None of the orders that were searched is one."]}}